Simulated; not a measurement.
{"formula": "FeNi2Cu", "space_group": "P4/mmm", "property": "plasma frequency and Fermi velocity", "method": {"name": "r²SCAN", "program": "The DFT code and BoltzTraP2 26.3.1", "known_error": "In our tests on 28 metals, its plasma frequencies missed the measured ones by 13% in the median and were mostly too high, most of all in the magnets Fe and FeSn, at 1.7 and 2.6 times the measured."}, "notes": ["BoltzTraP2 interpolated the bands from 400 irreducible k-points. The sums over the Fermi surface are at 300 K, without spin–orbit coupling. The plasma frequency is Drude's, unscreened. All electrons are taken to have one mean free path λ, which isn't calculated. Correlations that make electrons heavier are left out.", "These are the figures of the magnetic order that is given, and can change much with that order.", "The remaining notes are on the crystal's structure and ground state.", "r²SCAN puts the magnetic metals Cr, Fe and Co too low in energy beside many of their compounds, so one that has been made can seem unstable, most of all where that element is among its competing phases.", "r²SCAN can give a metal moments that are too large, or that the real one lacks, and can choose the wrong order."], "structure": {"cell": {"a": 2.525, "c": 6.939}, "sites": [["Fe", "1a", 0, 0, 0], ["Ni", "2h", 0.5, 0.5, 0.2488], ["Cu", "1b", 0, 0, 0.5]], "relaxed_in": "r²SCAN", "starting_structure": "a calculated one from the Alexandria database"}, "values": {"plasma_frequency_eV": 6.71, "rms_fermi_velocity_1e5_m_per_s": 5.66, "resistivity_times_mean_free_path_1e-16_ohm_m2": 7.05, "lowest_plasma_frequency_eV": 6.11, "highest_plasma_frequency_eV": 6.99, "resistivity_times_mean_free_path_along_best_axis_1e-16_ohm_m2": 6.01, "resistivity_times_mean_free_path_along_worst_axis_1e-16_ohm_m2": 10.8, "spin_polarisation_of_current_percent": 39}, "ground_state": {"method": "r²SCAN", "program": "dft", "energy_above_hull_meV_per_atom": 70, "magnetic_order": "ferromagnetic"}, "notes_on_the_results": {"notes": ["The plasma frequency is 6.99 eV in the ab plane and 6.11 along c, with a root mean square of 6.71.", "The resistivity times λ is 6.01 × 10⁻¹⁶ Ω m² in the ab plane and 10.8 along c, with a harmonic mean of 7.05.", "The mean plasma frequency is 5.59 eV for the majority spin and 3.72 eV for the minority spin, which add in squares. In these sums the two spins have 0.15 and 0.45 states per eV and atom, with root-mean-square velocities of 9.42 and 3.62 × 10⁵ m/s. With one relaxation time, the current's spin polarisation is 39%, in favour of the majority spin."]}, "run_times": {"this_property": ["r²SCAN single point with band energies, 3 runs (4 atoms, 5,408 k-points, spin-polarised): from 15 s (bands at 165 k-points) to 22 s (bands at 400 k-points) on 16 vCPUs (Intel Xeon), summing to 56 s.", "BoltzTraP2, band interpolation and Boltzmann transport, 2 runs (4 atoms, 12 bands): 19 s (165 irreducible k-points) and 21 s (400 irreducible k-points) on 4 vCPUs (AMD EPYC).", "Together these used 18 vCPU-minutes."]}}